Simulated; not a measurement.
{"step": "CH3* → CH2* + H*", "face": "NiAl(110)", "about": "Part of a network of reactions for the thermal atomic layer deposition of NiAl on itself. The slab was cut from the crystal at rev-vdW-DF2's lattice (a = 2.881 Å), and is 6.2 Å thick, with its lowest 50% of atoms held and Al and Ni outermost. In rev-vdW-DF2 it had the lowest surface energy of 8 endings of 5 low-index faces that aren't polar, each in its smallest cell, at chemical potentials midway between those of the film's equilibria with its two neighbouring solids. In rev-vdW-DF2's tests of this slab with Cl, CO and an adatom, a finer k-mesh than the energies' moved an energy of adsorption by up to 0.02 eV (1.2%), a wider cell (where the site was the same) by 0.01 eV (1.1%), and more held layers by 0.04 eV (2.9%), where the percentages are of those energies' mean size.", "method": "Plane-wave PAW DFT in our DFT code. rev-vdW-DF2 made the structures and vibrations, from starts that learned potentials proposed, and r²SCAN+rVV10, optB88-vdW and RPBE are single points on those structures. optB88-vdW is close kin to rev-vdW-DF2, so their agreement shows little, and RPBE has no dispersion, so it binds large fragments too weakly. A star marks what is adsorbed. Each fragment is alone in its cell on a clean face, where a film that grows is crowded and rough. Energies are electronic, with no zero-point energy unless they say so. The slab is Al32Ni32, with its lowest 32 atoms held, in a cell of 0.94 nm² by 22.5 Å, with a dipole correction. Its k-mesh is 2×2 shifted for structures and 3×3 for energies, which are extrapolated from a Gaussian smearing of 0.2 eV. Each energy had a search for lower electronic states. rev-vdW-DF2's also tested for a magnet, and the other methods have spin only where it found one. Wavenumbers are with the slab held still, so by the reduced mass the stretch of a bond to one of its atoms is too low, by up to about half where that atom is much the lighter. Reactants and products are each at their lowest found, and apart, from runs that aren't among those timed here. Atoms count as bonded within 1.22 times the sum of their covalent radii plus 0.1 Å, and hollows of different stacking aren't told apart.", "search": "The learned potential PET-MAD began 18 scans and 40 guesses with the bonds half made, and refined the lowest, which it also tried at 24 other places. Another learned potential climbed from 32 copies of the lowest tops. DFT tried 2 of the lowest paths, and a lower one may exist. Moves between sites and conformers are taken to be faster than the step. One calculator jumped between all these structures, which is the likely cause of any warning on its trajectory's energy.", "known_errors": ["Against 15 barriers of small molecules on Ru, Rh, Ir and NiAl, derived from measurements (three are those of functionals that match molecular beams, one of them RPBE), the mean absolute error was 0.41 eV (46% of the mean size) in rev-vdW-DF2, 0.50 (55%) in r²SCAN+rVV10, 0.35 (39%) in optB88-vdW and 0.16 (18%) in RPBE. On average rev-vdW-DF2 put the 7 from the gas 0.56 eV (77%) too low, the 5 splittings on the surface 0.29 eV (31%) too low and the 3 recombinations 0.28 eV (22%) too high. In rev-vdW-DF2, 29 differences between them of over 0.2 eV (0.87 on average) were 58% off, and 86% had the right sign. So rev-vdW-DF2 missed our pass mark (0.2 eV and 25%, with differences under 50% off and 85% right in sign). RPBE met it. Trends between faces are barely tested. No measured case had a halogen, a precursor or a large ligand, or was on Mo or a silicide.", "A random 162 steps were searched again on PET-MAD alone, about three times as hard and from another seed. In rev-vdW-DF2 its top was over 0.1 eV lower (about 14% of a typical barrier) in 24, and that much higher in 11. Only 10 of the lower ones were converged saddles that lead to the products, and those were at most 0.5 eV lower.", "As a test of the program alone, VASP made r²SCAN+rVV10 single points on the same structures for 1099 steps of smaller fragments without spin. Its barriers differed from our DFT code's by a mean 0.004 eV (0.6% of their mean size), and by at most 0.03."], "outcome": "The top is a saddle that was converged on DFT's forces, with a negative curvature along its mode. DFT relaxations from its two sides gave the structures before and after it. Those could stop at 0.05 eV/Å, so either may be a shelf and no true minimum.", "top_above_the_reactants_eV": {"rev-vdW-DF2": 0.87, "r²SCAN+rVV10": 0.89, "optB88-vdW": 0.92, "RPBE": 0.96, "range": "0.09 eV, 10% of their mean size (0.05 eV without RPBE)"}, "reaction_energy_eV": {"rev-vdW-DF2": 0.4, "r²SCAN+rVV10": 0.36, "optB88-vdW": 0.43, "RPBE": 0.53, "range": "0.17 eV, 40% of their mean size (0.07 eV without RPBE)", "signs": "agree"}, "rates": {"about": "By transition-state theory, at kT/h over the highest in free energy of the top and the two sides, with no tunnelling, diffusion or count of equivalent paths. Where two fragments meet, a constant is per site, and is to be multiplied by both coverages. The adsorbate's atoms vibrate harmonically on a rigid slab, with imaginary modes and those under 50 cm⁻¹ raised to that, which understates the entropy of what is loosely bound.", "°C": [200, 300, 400], "forward": {"rev-vdW-DF2_zero_point_change_to_the_top_eV": -0.15, "rev-vdW-DF2_prefactor_over_the_top_at_300_°C_per_s": "8.4e+12", "log10_rate_constant_per_s": {"rev-vdW-DF2": [5.1, 6.5, 7.5], "r²SCAN+rVV10": [5.0, 6.4, 7.5], "optB88-vdW": [4.6, 6.1, 7.2], "RPBE": [4.2, 5.8, 6.9], "range": [0.9, 0.7, 0.6], "range_without_RPBE": [0.5, 0.4, 0.3]}}, "backward": {"rev-vdW-DF2_zero_point_change_to_the_top_eV": 0.01, "rev-vdW-DF2_prefactor_over_the_top_at_300_°C_per_s": "1.2e+13", "log10_rate_constant_per_s": {"rev-vdW-DF2": [7.8, 8.8, 9.5], "r²SCAN+rVV10": [7.3, 8.4, 9.1], "optB88-vdW": [7.6, 8.6, 9.3], "RPBE": [8.4, 9.3, 9.9], "range": [1.1, 0.9, 0.8], "range_without_RPBE": [0.5, 0.4, 0.4]}}}, "in_rev-vdW-DF2": {"apart": {"CH3*": "C to 1 Al and 2 Ni", "CH2*": "C to 1 Al and 2 Ni", "H*": "H to 1 Al and 2 Ni"}, "along_the_path": {"before": {"eV_against_the_top_on_the_structures_mesh": -0.87, "parting_C1–H4_Å": 1.11, "bonded": "C to 1 Al and 2 Ni"}, "top": {"eV_against_the_top_on_the_structures_mesh": 0.0, "parting_C1–H4_Å": 1.88, "bonded": "C to 1 Al and 2 Ni; H to 1 Ni"}, "after": {"eV_against_the_top_on_the_structures_mesh": -0.38, "parting_C1–H4_Å": 3.12, "bonded": "C to 1 Al and 2 Ni; H to 1 Al and 2 Ni"}}, "at_the_top": {"bonds_to_the_slab_Å": {"C1–Ni(s)": [2.01, 2.09], "C1–Al(s)": [2.09], "H4–Ni(s)": [1.49]}, "own_bonds_Å": {"C1–H2": 1.11, "C1–H3": 1.1}, "bader_charge_e": -0.82, "bader_charges_e": {"C1": -0.8, "H2": 0.03, "H3": 0.06, "H4": -0.11}, "work_function_eV": {"clean": 4.89, "with_it": 4.57}, "d_band_centre_of_the_bonded_atoms_when_clean_eV": -1.53, "largest_move_of_a_slab_atom_Å": 0.19, "wavenumbers_cm-1": "677i 194 289 325 376 456 681 835 1329 1849 2853 2964", "structure_Å": "C1 0.00 0.00 1.34; H2 -0.85 0.21 2.03; H3 0.87 0.01 2.01; H4 -0.03 -1.87 1.41; Al(s) -1.23 1.00 -0.03; Ni(s) 1.26 0.86 -0.09; Ni(s) -0.28 -1.46 -0.01"}}, "run_times": ["a search for a fragment's poses with the learned potential PET-MAD (68 atoms): 103 s on 16 vCPUs (AMD EPYC).", "a search for a step's saddles with the learned potential PET-MAD (68 atoms): 363 s on 16 vCPUs (AMD EPYC).", "rev-vdW-DF2 search for a saddle and its ends in our DFT code, with the learned potential PET-MAD choosing the steps, 2 runs (68 atoms): 219 to 267 s each on 16 vCPUs (AMD EPYC).", "rev-vdW-DF2 relaxation of a slab in our DFT code (64 atoms): 23 s on 16 vCPUs (AMD EPYC).", "rev-vdW-DF2 single point on a slab in our DFT code, with a search for lower electronic states, 3 runs (64 to 68 atoms): 11 to 148 s each on 16 vCPUs (AMD EPYC).", "r²SCAN+rVV10 single point on a slab in our DFT code, with a search for lower electronic states, 2 runs (64 to 68 atoms): 66 to 71 s each on 16 vCPUs (AMD EPYC).", "optB88-vdW single point on a slab in our DFT code, with a search for lower electronic states, 2 runs (64 to 68 atoms): 18 to 25 s each on 16 vCPUs (AMD EPYC).", "RPBE single point on a slab in our DFT code, with a search for lower electronic states, 2 runs (64 to 68 atoms): 17 to 22 s each on 16 vCPUs (AMD EPYC).", "searches for saddles and their ends with a learned potential, and not DFT (68 atoms): 22 s on one shared H100.", "rev-vdW-DF2 force constants of an adsorbate by finite differences in our DFT code (68 atoms): 245 s on 16 vCPUs (AMD EPYC)."]}